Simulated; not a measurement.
{"formula": "SrCuNpS3", "space_group": "Cmcm", "property": "relaxed structure and formation energy", "method": {"name": "r²SCAN", "program": "dft", "known_error": "On compounds of Pa to Cm in our tests, with or without rVV10, it missed over 50 measured formation enthalpies by 0.07 to 0.08 eV per atom and 147 volumes by 2.2% on average."}, "notes": ["A learned potential took the relaxation's first steps, and DFT finished it. No distortion of lower symmetry was looked for, except any that an order of spins or orbitals brings, so the crystal may be unstable against one.", "In our tests the cohesive energies of 22 transition metals missed by 0.4 eV per atom on average, and a compound carries its elements' errors in proportion.", "In our tests the cohesive energies of Th to Cm missed by up to 1 eV per atom.", "A label such as S1 counts that element's sites, in the structure's order.", "A partly filled 5f shell has several states in r²SCAN, and a calculation can end in one that is up to 0.1 eV per atom above the lowest, with another gap and another ranking of the magnetic orders.", "The moments on neptunium are the spins alone, without the orbital moment, which opposes the spin and is usually as large or larger. The real moments on neptunium, and their order, may be quite different, or they may vanish.", "Neptunium has no stable isotope, so this crystal is radioactive.", "r²SCAN can choose the wrong magnetic order, or give one to a crystal that really has none."], "caution": "Some of these results are doubtful; see the notes after them.", "structure": {"cell": {"a": 3.996, "b": 12.998, "c": 10.537}, "sites": [["Sr", "4c", 0, 0.2518, 0.25], ["Cu", "4c", 0, 0.5275, 0.25], ["Np", "4a", 0, 0, 0], ["S", "4c", 0, 0.9245, 0.25], ["S", "8f", 0, 0.3616, 0.577]], "relaxed_in": "r²SCAN", "before_relaxation": {"source": "a calculated one from the Alexandria database", "space_group": "Cmcm", "cell": {"a": 3.969, "b": 13.043, "c": 10.311}, "sites": [["Sr", "4c", 0, 0.2516, 0.25], ["Cu", "4c", 0, 0.527, 0.25], ["Np", "4a", 0, 0, 0], ["S", "4c", 0, 0.9253, 0.25], ["S", "8f", 0, 0.3634, 0.5725]]}}, "values": {"formation_energy_eV_per_atom": -1.818, "cohesive_energy_eV_per_atom": 4.97, "band_gap_eV": 0.29, "gap_is_direct": false, "least_direct_gap_eV": 0.42, "density_g_per_cm3": 5.88, "volume_Å3_per_atom": 22.81, "magnetic_order": "ferromagnetic", "kind_of_order_is_decided_in_this_method": false, "net_moment_μB_per_formula_unit": 4.0, "dimensions_of_bonding": 3, "is_polar": false, "nearest_neighbours_Å": {"Cu–S": 2.32, "Np–S": 2.81, "Sr–S": 3.01}, "neighbours": {"Sr": "8 S (2 at 3.01, 4 at 3.08 and 2 at 3.73 Å) and 3 Cu (2 at 3.53 and 1 at 3.58 Å) [1 more S at 4.25 Å]", "Cu": "4 S (2 at 2.32 and 2 at 2.41 Å) [CuS₄ tetrahedron, angles 103 to 112°]", "Np": "6 S at 2.81 Å [NpS₆ octahedron]", "S1": "2 Cu at 2.41 Å (112° apart), 2 Np at 2.81 Å and 2 Sr at 3.01 Å", "S2": "1 Cu at 2.32 Å, 2 Np at 2.81 Å and 3 Sr (2 at 3.08 and 1 at 3.73 Å)"}, "shortest_distances_of_other_pairs_Å": {"Cu–Np": 3.33, "Sr–Sr": 4.0, "Cu–Cu": 4.0, "Np–Np": 4.0}}, "notes_on_the_results": {"notes": ["Another state ties with parallel spins, which are shown by convention.", "Through its 8 S, Sr shares faces with 2 Sr, edges with 4 Sr, 3 Cu and 6 Np, and corners with 4 Cu and 4 Np. Through its 4 S, Cu shares edges with 3 Sr and 4 Np, and corners with 4 Sr and 2 Cu (Cu–S–Cu 112°). Through its 6 S, Np shares edges with 6 Sr, 4 Cu and 2 Np, and corners with 4 Sr and 2 Np (Np–S–Np 139°).", "The formation energy is relative to fcc Sr (ferromagnetic in r²SCAN, unlike the real metal; the moments lower that metal by about 8 meV per Sr atom), fcc Cu, α-Np and orthorhombic S₈.", "No energy above the hull was calculated in this method.", "The magnetic order is undecided, since the lowest states are too close to rank with confidence.", "The gap depends on the order: in r²SCAN and on the same k-points, another state, with opposed spins and no net moment, has a gap that is 0.20 eV wider.", "An order of the f orbitals shifts atoms by up to 0.03 Å, which is averaged out in the structure that is given.", "The band gap is indirect, from Γ to the zone-boundary point k = (0, 1, 0). Both edges of the gap belong to the majority spin. The least direct gap within one spin lies at the zone-boundary point k = (0, 1, 0). r²SCAN puts the filled 5f levels of neptunium too high and the empty ones too low, so the real gap may be much wider than r²SCAN's. Here k is in the reciprocal axes of the conventional cell.", "The ground state has less symmetry than the structure that is given, so an edge may lie at only some of the k-points that this structure makes equivalent.", "The f electrons can settle in several states here, and a plain start needn't reach the lowest. So after a first relaxation and search of the magnetic orders, the DFT code searched for it, on coarse settings and with no symmetry imposed. The r²SCAN structure and order were then found again, starting from that search's orbitals, which have less symmetry than the structure that is given, as the final ones may. A lower state may still exist, as in a larger cell. Each search of the orbitals was also tried with a negligible U, of 10⁻⁶ eV, which can change where it ends. The crystal isn't compared with competing phases, since their orbitals weren't searched in that way. The ground state wasn't run with spin–orbit coupling."]}, "run_times": {"relaxation_and_ground_state": ["The learned potential PET-OMat, first guess at the structure, which DFT may not use (12 atoms): 8 s on 4 vCPUs (AMD EPYC).", "r²SCAN single point, 26 runs (spin-polarised): from 56 s (12 atoms, 80 k-points, light settings) to 8.1 min (12 atoms, 80 k-points) on 4 vCPUs (Intel Xeon), summing to 80 min.", "r²SCAN single point, 11 runs (spin-polarised): from 30 s to 6.3 min (both of those: 24 atoms, 40 k-points, light settings) on 16 vCPUs, summing to 17 min.", "r²SCAN relaxation, 2 runs (spin-polarised): 2.7 min (12 atoms, 180 k-points, 8 steps) and 3.7 min (24 atoms, 90 k-points, 2 steps) on 16 vCPUs.", "r²SCAN relaxation, 3 runs (12 atoms, spin-polarised): from 5.7 min (180 k-points, 2 steps) to 13 min (80 k-points, 9 steps) on 4 vCPUs (Intel Xeon), summing to 28 min.", "r²SCAN search for the lowest filling of the orbitals, 6 runs (spin-polarised, light settings): from 46 s (12 atoms, 12 k-points) to 10 min (24 atoms, 6 k-points) on 4 vCPUs (Intel Xeon), summing to 27 min.", "r²SCAN single point with band energies, 2 runs (12 atoms, 180 k-points, spin-polarised): 5.2 min (bands at 10 k-points) and 7.5 min (bands at 162 k-points) on 4 vCPUs (Intel Xeon).", "Together these used 16 vCPU-hours."]}}